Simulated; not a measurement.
{"formula": "Zr2Sb2S7", "space_group": "Imm2", "property": "band gap", "method": {"name": "HSE06, without phonons or spin–orbit coupling, but for the values that name the coupling", "program": "dft", "known_error": "In our tests on 150 semiconductors to which it gave 1 to 4 eV, HSE06 missed the measured gap by 0.3 eV on average, and was up to about 1 eV too narrow in ionic ones."}, "notes": ["HSE06's band edges were sought on its k-mesh, at points where the ground state's bands lie at or near their edges, and where its own levels pointed to a narrower gap. So a place that symmetry doesn't fix is usually taken from those bands, and is only rough.", "The change that spin–orbit coupling makes to the gap is from HSE06 made self-consistent with it.", "Coordinates of k are in the reciprocal axes of the conventional cell."], "caution": "The crystal's structure or ground state is in some doubt; see the notes after the results.", "structure": {"cell": {"a": 3.691, "b": 13.596, "c": 11.234}, "sites": [["Zr", "2a", 0, 0, 0], ["Zr", "2b", 0, 0.5, 0.2041], ["Sb", "4d", 0, 0.216, 0.4916], ["S", "2a", 0, 0, 0.5397], ["S", "4d", 0, 0.1119, 0.8238], ["S", "4d", 0, 0.3076, 0.1375], ["S", "4d", 0, 0.3884, 0.586]], "relaxed_in": "r²SCAN+rVV10", "starting_structure": "a calculated one from the Alexandria database"}, "values": {"band_gap_eV": 1.61, "gap_type": "indirect", "valence_top_at": "zone-boundary point k = (0, 1, 0)", "conduction_bottom_at": "Γ", "least_direct_gap_eV": 1.66, "least_direct_gap_at": "near k = (0, 0, 0.5)", "band_gap_with_spin_orbit_eV": 1.6, "least_direct_gap_with_spin_orbit_eV": 1.66}, "ground_state": {"method": "r²SCAN+rVV10", "program": "dft", "energy_above_hull_meV_per_atom": 88, "band_gap_eV": 1.1, "band_gap_with_spin_orbit_eV": 1.1, "magnetic_order": "none"}, "notes_on_the_results": {"notes": ["The remaining notes are on the crystal's structure and ground state.", "The crystal's relaxation moved far from the starting structure."]}, "run_times": {"this_property": ["HSE06 single point with band energies, 2 runs (11 atoms): 15 s (20 k-points, bands at 1 k-point) and 42 s (81 k-points, bands at 6 k-points) on 16 vCPUs (AMD EPYC).", "HSE06+SOC single point with band energies (11 atoms, 20 k-points, bands at 1 k-point): 92 s on 16 vCPUs (AMD EPYC).", "Together these used 40 vCPU-minutes."]}}